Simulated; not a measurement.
{"material": "amorphous SiO₂/largely crystalline HfO₂ with an oxide layer of 75% W and 25% Mo", "family": "dipole layers between amorphous silica and largely crystalline hafnia", "design": {"dopant": "W", "codopant": "Mo", "share": 25}, "added_cations_1e14_per_cm2": {"Mo": 1.81, "W": 5.44}, "method": "Learned potentials made this structure. NEP89 quenched the two films, and PET-MAD relaxed them, and then, with every mass set to 25 u, melted the middle of the stack at 5000 K, held it at 3200 K for 4.5 ps, cooled it to 1400 K in 9 ps and then to 100 K, and relaxed it. r²SCAN at 500 eV (PAW, Γ point, dipole correction) then relaxed it for up to 12 steps, towards 0.12 eV/Å. Atoms tagged 0 stayed where the potentials put them, and those tagged 2 moved as one body. The undoped stacks' and crystalline oxides' values were calculated beforehand in the DFT code, with the same PAW files. A threshold shift is the vacuum step of a blank, which is the same stack with a layer of HfO₂, less this stack's.", "check_against_measurements": "This method missed its check: for six elements, differences between mean shifts were 0.32 V off, where 0.25 was allowed and predicting no change gives 0.44. That supports a large change's direction, and not its size. The other quantities are unchecked. No measured shift was compared for Mo. No measured shift was compared for W.", "limits": "There is no silicon channel, gate metal or fixed charge, and the layer was put at the interface by hand. The potentials have no explicit long-range electrostatics. PET-MAD's energies favour large dipoles more than r²SCAN's do, so it probably exaggerates differences between layers. The slab's free faces can set its gap. The melt's height is fixed by an assumed volume for each oxide, which the added thickness mostly repeats.", "note": "This is one small glass. Its step scatters from glass to glass by 0.6 to 1.2 V, depending on the layer, so only the mean of many is a prediction. A state's shares are as the DFT code divides it among the atoms, and another division would give other shares.", "zero_of_the_shifts": "The blank only adds HfO₂ to HfO₂, which should shift nothing, yet its vacuum step lies 0.26 ± 0.05 V from that of the stack with no layer, for an unknown cause. So the zero of these shifts is unsure by about that much, and those from the blank were mostly more negative than the measured ones. This layer's mean shift is negative from the blank and positive from the stack with no layer, so the calculation doesn't show which way it moves a threshold.", "threshold_shift_of_all_cells_V": {"mean": -0.197, "standard_error": 0.074, "cells": 125, "mean_from_the_stack_with_no_layer": 0.069}, "r2SCAN": {"vacuum_step_hafnia_less_silica_eV": -1.211, "slab_gap_eV": 2.8, "highest_filled_state_shares": {"Si": 0.0, "O": 0.92, "Hf": 0.06, "Mo": 0.0, "W": 0.02}, "lowest_empty_state_shares": {"Si": 0.0, "O": 0.38, "Hf": 0.04, "Mo": 0.02, "W": 0.56}, "threshold_shift_V": -0.333, "largest_force_left_eV_per_angstrom": 0.092, "dopants": {"Mo": {"effective_coordination_number": 3.89, "oxygen_bond_angstrom": 1.775, "share_of_its_oxygens_on_Si": 0.12, "share_of_its_oxygens_on_Hf": 0.25}, "W": {"effective_coordination_number": 4.3, "oxygen_bond_angstrom": 1.817, "share_of_its_oxygens_on_Si": 0.19, "share_of_its_oxygens_on_Hf": 0.59}}, "Si_O_Si_bridges": 45, "oxygens_on_one_Si": 6, "O_O_bonds": 0}, "structure_from_the_learned_potentials": {"cell_angstrom": [10.5, 10.5, 31.0], "elements": "Si O Si Si Si O O O O Si O O Si O O O O O Si O O Si O O Si Si O Si O Si O O O O Si O O Si O Si O O O Si Si O Si Si Si O Si O O O Si O O O O O O O O Si O O O O O Si O O Hf O Hf O O O O O O Hf O O O Hf Hf O Hf O O Hf Hf Hf O O Hf O Hf O O Hf Hf Hf O Hf O O O Hf O O Hf Hf Hf O O O O O O Hf O O Hf O O O O O O O O O O Hf O O Hf Hf O O O O O O O Mo O O W O W O O W O O O O O O O O O Mo W O O W O O O W O O", "tags": "00001001110001000001110011011001110110111000011011000011100110111100100022121212221221212222211121112112212222112212212112211122222111111211111111111111111111111111111111111111", "positions_angstrom": [[8.664, 9.329, 6.415], [10.185, 8.838, 6.354], [7.684, 6.596, 6.268], [7.259, 2.282, 8.694], [8.938, 8.719, 11.379], [2.057, 10.131, 6.336], [5.978, 1.662, 7.9], [2.687, 6.322, 12.171], [1.842, 8.661, 13.164], [2.792, 2.385, 9.237], [9.453, 3.037, 5.422], [3.985, 9.291, 7.812], [4.941, 5.082, 6.442], [10.365, 0.215, 9.433], [10.035, 4.465, 7.67], [1.264, 8.725, 8.4], [8.048, 9.364, 7.935], [1.68, 3.224, 8.468], [7.469, 8.053, 8.735], [3.952, 10.049, 12.572], [3.558, 7.4, 9.812], [2.361, 9.974, 12.36], [6.226, 5.941, 5.925], [8.746, 0.332, 5.805], [5.2, 4.37, 9.394], [3.987, 6.597, 11.187], [8.416, 2.32, 7.579], [9.293, 0.958, 10.433], [4.185, 3.128, 9.458], [5.539, 1.998, 6.355], [4.389, 0.881, 6.084], [5.5, 4.776, 13.807], [10.369, 8.33, 10.672], [7.838, 1.349, 9.853], [3.386, 0.126, 7.126], [1.739, 0.818, 12.993], [0.622, 4.584, 10.222], [2.026, 5.938, 6.289], [8.972, 10.341, 11.542], [5.153, 9.216, 11.868], [6.706, 3.71, 9.321], [6.88, 1.986, 5.432], [7.811, 8.13, 5.667], [4.512, 8.522, 9.113], [0.859, 4.606, 8.584], [9.94, 2.332, 10.979], [1.917, 2.315, 13.57], [1.22, 8.806, 6.778], [0.798, 3.194, 11.109], [4.929, 7.601, 12.034], [9.922, 4.499, 6.042], [8.8, 5.603, 5.646], [1.813, 5.718, 7.89], [5.887, 7.891, 8.594], [1.961, 7.078, 13.44], [2.076, 2.256, 10.683], [6.509, 9.571, 12.616], [4.932, 5.23, 8.045], [3.539, 5.602, 5.823], [1.982, 9.815, 10.782], [4.829, 5.291, 10.694], [0.9, 5.006, 5.525], [5.0, 9.562, 10.282], [0.762, 9.382, 9.794], [7.852, 8.148, 10.298], [8.661, 8.207, 12.881], [4.967, 3.49, 6.131], [1.839, 7.519, 6.036], [0.427, 6.619, 13.838], [8.409, 1.913, 6.008], [7.998, 6.759, 7.883], [3.024, 1.074, 8.369], [6.246, 5.242, 24.053], [7.358, 3.492, 23.762], [7.462, 8.585, 20.207], [10.079, 10.489, 23.565], [5.979, 7.073, 19.921], [7.689, 1.742, 25.576], [2.579, 3.456, 20.156], [4.88, 1.739, 25.528], [10.078, 3.484, 23.56], [3.582, 10.489, 25.151], [5.622, 3.568, 20.013], [2.11, 10.488, 23.759], [7.36, 10.494, 23.763], [9.45, 9.134, 17.526], [0.995, 1.739, 24.042], [2.469, 5.586, 17.942], [0.996, 8.739, 24.044], [2.438, 8.74, 25.574], [2.437, 1.742, 25.568], [8.834, 3.489, 25.149], [0.996, 5.238, 24.043], [10.127, 3.374, 21.13], [1.298, 10.293, 20.08], [8.056, 0.035, 17.248], [6.247, 8.743, 24.051], [5.975, 5.308, 21.905], [10.054, 7.089, 21.474], [3.308, 7.207, 19.93], [4.83, 10.492, 23.568], [4.72, 6.906, 21.496], [6.943, 6.81, 16.78], [8.834, 10.491, 25.151], [7.691, 5.24, 25.578], [4.873, 10.421, 21.412], [10.132, 1.74, 25.521], [4.881, 5.24, 25.527], [2.108, 6.989, 23.76], [6.244, 1.742, 24.052], [8.443, 6.625, 20.449], [1.227, 2.327, 15.05], [3.583, 6.988, 25.152], [3.58, 3.489, 25.151], [10.044, 10.441, 21.344], [10.077, 6.988, 23.561], [4.88, 8.739, 25.524], [3.405, 8.692, 22.014], [2.437, 5.239, 25.573], [5.889, 1.76, 21.905], [6.482, 10.478, 20.103], [8.836, 6.989, 25.152], [7.69, 8.745, 25.578], [0.342, 2.175, 19.465], [4.303, 3.452, 21.476], [3.403, 5.299, 21.497], [4.829, 6.989, 23.568], [10.132, 5.237, 25.518], [4.829, 3.489, 23.569], [2.109, 3.491, 23.756], [10.132, 8.734, 25.52], [0.582, 5.289, 21.932], [0.876, 8.753, 21.936], [6.003, 8.681, 21.889], [0.773, 1.719, 21.904], [6.974, 5.247, 19.924], [4.933, 6.87, 16.928], [7.358, 6.993, 23.768], [7.094, 2.011, 20.233], [1.902, 5.426, 19.907], [9.295, 9.548, 19.506], [8.822, 8.658, 15.495], [5.376, 0.388, 17.063], [2.597, 8.192, 17.204], [7.093, 0.191, 14.902], [5.999, 2.623, 15.556], [3.479, 1.481, 21.188], [4.726, 3.643, 14.783], [2.723, 1.469, 18.24], [3.685, 9.766, 19.8], [10.097, 6.312, 15.507], [8.789, 1.456, 21.148], [2.029, 1.643, 19.773], [7.714, 8.064, 18.08], [2.748, 6.733, 14.844], [2.372, 8.702, 20.51], [0.207, 0.112, 16.865], [9.72, 0.467, 14.245], [1.118, 3.431, 12.684], [6.392, 7.95, 14.923], [8.337, 5.953, 15.503], [7.04, 2.212, 18.224], [10.478, 7.353, 16.936], [8.865, 2.314, 16.085], [0.932, 7.38, 19.965], [6.797, 1.211, 16.732], [3.179, 6.677, 16.684], [3.863, 4.549, 15.974], [0.319, 4.85, 15.961], [7.529, 9.1, 14.223], [8.79, 8.804, 21.78], [8.204, 3.784, 20.636], [0.157, 4.637, 19.652], [10.241, 1.349, 15.612], [3.487, 2.69, 13.737], [7.04, 5.29, 17.967]]}, "structure_after_r2SCAN": {"cell_angstrom": [10.5, 10.5, 31.0], "elements": "Si O Si Si Si O O O O Si O O Si O O O O O Si O O Si O O Si Si O Si O Si O O O O Si O O Si O Si O O O Si Si O Si Si Si O Si O O O Si O O O O O O O O Si O O O O O Si O O Hf O Hf O O O O O O Hf O O O Hf Hf O Hf O O Hf Hf Hf O O Hf O Hf O O Hf Hf Hf O Hf O O O Hf O O Hf Hf Hf O O O O O O Hf O O Hf O O O O O O O O O O Hf O O Hf Hf O O O O O O O Mo O O W O W O O W O O O O O O O O O Mo W O O W O O O W O O", "tags": "00001001110001000001110011011001110110111000011011000011100110111100100022121212221221212222211121112112212222112212212112211122222111111211111111111111111111111111111111111111", "positions_angstrom": [[8.664, 9.329, 6.415], [10.185, 8.838, 6.354], [7.684, 6.596, 6.268], [7.259, 2.282, 8.694], [8.976, 8.69, 11.339], [2.057, 10.131, 6.336], [5.978, 1.662, 7.9], [2.699, 6.274, 12.118], [1.881, 8.634, 13.114], [2.794, 2.387, 9.236], [9.453, 3.037, 5.422], [3.985, 9.291, 7.812], [4.941, 5.082, 6.442], [10.385, 0.22, 9.433], [10.035, 4.465, 7.67], [1.264, 8.725, 8.4], [8.048, 9.364, 7.935], [1.68, 3.224, 8.468], [7.469, 8.053, 8.735], [3.992, 10.051, 12.576], [3.557, 7.392, 9.79], [2.403, 9.959, 12.333], [6.226, 5.941, 5.925], [8.746, 0.332, 5.805], [5.209, 4.364, 9.384], [3.996, 6.583, 11.153], [8.416, 2.32, 7.579], [9.296, 0.945, 10.427], [4.189, 3.126, 9.454], [5.539, 1.998, 6.355], [4.389, 0.881, 6.084], [5.679, 4.616, 13.638], [10.409, 8.322, 10.65], [7.843, 1.34, 9.845], [3.386, 0.126, 7.126], [1.767, 0.8, 12.945], [0.612, 4.578, 10.22], [2.026, 5.938, 6.289], [8.983, 10.308, 11.519], [5.163, 9.205, 11.843], [6.715, 3.71, 9.314], [6.88, 1.986, 5.432], [7.811, 8.13, 5.667], [4.512, 8.522, 9.113], [0.859, 4.606, 8.584], [9.938, 2.316, 10.985], [1.93, 2.288, 13.55], [1.22, 8.806, 6.778], [0.791, 3.189, 11.109], [4.908, 7.6, 12.013], [9.922, 4.499, 6.042], [8.8, 5.603, 5.646], [1.813, 5.718, 7.89], [5.887, 7.891, 8.594], [1.989, 7.049, 13.374], [2.077, 2.262, 10.68], [6.565, 9.512, 12.515], [4.932, 5.23, 8.045], [3.539, 5.602, 5.823], [2.029, 9.81, 10.754], [4.858, 5.292, 10.678], [0.9, 5.006, 5.525], [4.99, 9.57, 10.269], [0.789, 9.392, 9.789], [7.879, 8.115, 10.283], [8.713, 8.115, 12.817], [4.967, 3.49, 6.131], [1.839, 7.519, 6.036], [0.466, 6.551, 13.723], [8.409, 1.913, 6.008], [7.998, 6.759, 7.883], [3.024, 1.074, 8.369], [6.281, 5.067, 23.85], [7.393, 3.317, 23.559], [7.493, 8.408, 20.053], [10.114, 10.315, 23.362], [6.014, 6.89, 19.746], [7.724, 1.568, 25.373], [2.656, 3.285, 19.909], [4.915, 1.564, 25.325], [10.113, 3.31, 23.358], [3.617, 10.314, 24.948], [5.67, 3.398, 19.813], [2.145, 10.314, 23.556], [7.395, 10.319, 23.56], [9.497, 8.952, 17.408], [1.03, 1.564, 23.839], [2.507, 5.492, 17.746], [1.031, 8.564, 23.841], [2.473, 8.565, 25.371], [2.472, 1.567, 25.365], [8.869, 3.314, 24.946], [1.031, 5.063, 23.84], [10.163, 3.201, 20.931], [1.36, 10.128, 19.896], [8.09, -0.148, 17.125], [6.282, 8.568, 23.848], [6.009, 5.12, 21.704], [10.09, 6.916, 21.27], [3.355, 7.027, 19.748], [4.865, 10.317, 23.366], [4.756, 6.718, 21.303], [6.986, 6.694, 16.602], [8.868, 10.317, 24.948], [7.726, 5.066, 25.376], [4.914, 10.255, 21.209], [10.167, 1.565, 25.318], [4.916, 5.066, 25.324], [2.144, 6.814, 23.558], [6.279, 1.568, 23.849], [8.478, 6.443, 20.27], [1.24, 2.206, 15.023], [3.618, 6.814, 24.95], [3.615, 3.314, 24.949], [10.097, 10.272, 21.155], [10.112, 6.813, 23.358], [4.915, 8.564, 25.321], [3.436, 8.541, 21.824], [2.472, 5.064, 25.37], [5.916, 1.6, 21.712], [6.536, 10.31, 19.934], [8.871, 6.815, 24.949], [7.725, 8.571, 25.375], [0.388, 2.009, 19.253], [4.354, 3.278, 21.268], [3.439, 5.114, 21.31], [4.864, 6.815, 23.365], [10.167, 5.063, 25.315], [4.864, 3.315, 23.366], [2.144, 3.316, 23.553], [10.167, 8.56, 25.317], [0.625, 5.113, 21.719], [0.926, 8.576, 21.73], [6.033, 8.503, 21.694], [0.823, 1.554, 21.696], [7.014, 5.072, 19.714], [4.991, 6.904, 16.873], [7.393, 6.818, 23.565], [7.15, 1.842, 20.067], [1.944, 5.241, 19.714], [9.334, 9.395, 19.36], [8.768, 8.471, 15.435], [5.416, 0.224, 16.974], [2.615, 8.155, 17.175], [7.116, 0.055, 14.811], [6.032, 2.458, 15.444], [3.524, 1.307, 20.969], [4.848, 3.571, 14.668], [2.736, 1.268, 18.003], [3.759, 9.573, 19.603], [10.133, 6.141, 15.364], [8.847, 1.297, 20.974], [2.077, 1.483, 19.546], [7.765, 7.884, 17.952], [2.784, 6.727, 14.774], [2.425, 8.532, 20.309], [0.249, -0.067, 16.781], [9.773, 0.247, 14.169], [1.111, 3.409, 12.689], [6.37, 7.804, 14.74], [8.373, 5.793, 15.329], [7.105, 2.07, 18.075], [10.537, 7.183, 16.778], [8.89, 2.121, 15.965], [0.968, 7.212, 19.762], [6.836, 1.036, 16.614], [3.242, 6.676, 16.602], [4.095, 4.572, 15.854], [0.361, 4.672, 15.778], [7.54, 8.964, 14.119], [8.835, 8.622, 21.607], [8.253, 3.617, 20.433], [0.208, 4.452, 19.44], [10.278, 1.165, 15.524], [3.488, 2.699, 13.704], [7.05, 5.159, 17.756]]}, "run_times": ["melt and quench of 2 cells with the learned potential PET-MAD, 64 runs (176 atoms): 2,081 to 5,469 s each on 4 vCPUs (AMD EPYC, Intel Xeon).", "r²SCAN relaxation, 127 runs (176 atoms): 154 to 815 s each on 16 vCPUs (AMD EPYC, Intel Xeon).", "HSE06 single point, 4 runs (176 atoms): 682 to 804 s each on 16 vCPUs (AMD EPYC, Intel Xeon)."]}